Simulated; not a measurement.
{"formula": "CaO2", "space_group": "I4/mmm", "property": "effective masses", "method": {"name": "r²SCAN without spin–orbit coupling or phonons, as the bare bands' conductivity masses, averaged over each edge's carriers at 300 K", "program": "The DFT code and BoltzTraP2 26.3.1", "known_error": "In our tests against HSE06 with spin–orbit coupling, r²SCAN's mean masses were 8% off for the electrons of 12 semiconductors and 13% off for the holes of nine, which were mostly too light."}, "notes": ["A carrier's mass is the harmonic mean over directions.", "The distance to the next band is the least at one k-point, among the states within 0.1 eV of the edge.", "Coordinates of k are in the reciprocal axes of the conventional cell.", "The remaining notes are on the crystal's structure and ground state.", "A real form can lie above another if it is made at high pressure or temperature. DFT can also misrank two forms, as r²SCAN puts rutile above anatase, and hcp Co above bcc.", "The gap in r²SCAN is typically 20 to 30% too narrow, by our tests."], "caution": "Some of these results are doubtful; see the notes after them.", "values": {"electron_mass_mₑ": 1.4, "electron_masses_by_direction_mₑ": {"in the ab plane": 3.1, "along c": 0.68}, "electron_density_of_states_mass_mₑ": 3.0, "effective_density_of_conduction_states_at_300_K_per_cm3": 1.3e+20, "conduction_bottom_at": "near k = (0, 0, 0.67)", "distance_to_the_next_conduction_band_eV": 0.0, "hole_mass_mₑ": 2.2, "hole_masses_by_direction_mₑ": {"in the ab plane": 2.6, "along c": 1.7}, "hole_density_of_states_mass_mₑ": 7.3, "effective_density_of_valence_states_at_300_K_per_cm3": 5e+20, "valence_top_at": "near k = (0.2, 0, 1)", "distance_to_the_next_valence_band_eV": 0.0}, "structure": {"cell": {"a": 3.268, "c": 6.734}, "sites": [["Ca", "2a", 0, 0, 0], ["O", "4e", 0, 0, 0.389]], "relaxed_in": "r²SCAN", "starting_structure": "a calculated one from the Materials Project"}, "ground_state": {"method": "r²SCAN", "program": "dft", "energy_above_hull_meV_per_atom": 80, "magnetic_order": "none"}, "notes_on_the_results": {"notes": ["HSE06 puts the conduction bottom at zone-boundary point k = (0, 0, 1), so the electrons' masses may differ from these.", "The remaining notes are on the crystal's structure and ground state.", "The crystal lies 80 meV per atom above another structure of this formula, one from OQMD in space group C2/c."]}, "run_times": {"this_property": ["r²SCAN single point with band energies, 6 runs (3 atoms, 245 k-points): from 1 s (bands at 2 k-points) to 4 s (bands at 255 k-points) on 4 vCPUs (AMD EPYC), summing to 15 s.", "BoltzTraP2, band interpolation and Boltzmann transport (3 atoms, 4 bands, 657 irreducible k-points): 17 s on 4 vCPUs (AMD EPYC).", "Together these used 2.1 vCPU-minutes."]}}